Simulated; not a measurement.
{"formula": "BaGe2F6", "space_group": "C2/c", "property": "electric field gradients and quadrupole couplings", "method": {"name": "r²SCAN", "program": "dft", "known_error": "In our tests on 74 crystals, 83 quadrupole couplings of various elements lay typically 10% from the measured ones, and within 25% four times in five, though small ones can be far off."}, "notes": ["The gradients are for atoms at rest. Vzz is the tensor's principal value of largest size. A coupling is the size of eQVzz/h, for the isotope's tabulated quadrupole moment Q (Stone, IAEA, INDC(NDS)-0833, 2021). A site's number counts its element's sites in the structure's order.", "The remaining notes are on the crystal's structure and ground state.", "The gap of a halide in r²SCAN is typically 25 to 35% too narrow, by our tests."], "values": {"sites": {"Ba": {"Vzz_1e21_V_per_m2": 9.45, "asymmetry": 0.47, "Vzz_axis": "at 59° to its shortest bond (to F)", "isotope": "137Ba", "quadrupole_coupling_size_MHz": 53.9, "highest_NQR_line_MHz": 27.9}, "Ge": {"Vzz_1e21_V_per_m2": -19.5, "asymmetry": 0.24, "isotope": "73Ge", "quadrupole_coupling_size_MHz": 92.6, "highest_NQR_line_MHz": 15.4}, "F1": {"Vzz_1e21_V_per_m2": 9.91, "asymmetry": 0.37}, "F2": {"Vzz_1e21_V_per_m2": 8.64, "asymmetry": 0.34}, "F3": {"Vzz_1e21_V_per_m2": 10.6, "asymmetry": 0.19}}}, "structure": {"cell": {"a": 11.39, "b": 9.352, "c": 7.4, "beta": 130.69}, "sites": [["Ba", "4e", 0, 0.1603, 0.25], ["Ge", "8f", 0.1733, 0.4115, 0.8318], ["F", "8f", 0.1209, 0.0748, 0.0394], ["F", "8f", 0.1893, 0.3947, 0.4345], ["F", "8f", 0.2439, 0.3528, 0.1241]], "relaxed_in": "r²SCAN", "starting_structure": "a calculated one from the Alexandria database"}, "ground_state": {"method": "r²SCAN", "program": "dft", "energy_above_hull_meV_per_atom": 103, "magnetic_order": "none"}, "notes_on_the_results": {"notes": ["The remaining notes are on the crystal's structure and ground state.", "Another structure of this formula, one from Alexandria in space group C2/c too but with its atoms arranged differently, lies 42 meV per atom below the crystal."]}, "run_times": {"this_property": ["r²SCAN single point with electric field gradients (18 atoms, 5×5×5 k-mesh): 8 s on 16 vCPUs (AMD EPYC)."]}}